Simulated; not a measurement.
{"formula": "BiAuTe", "space_group": "P3m1", "property": "relaxed structure and formation energy", "method": {"name": "r²SCAN+rVV10", "program": "dft"}, "notes": ["A learned potential took the relaxation's first steps, and DFT finished it. No distortion of lower symmetry was looked for, except any that an order of spins or orbitals brings, so the crystal may be unstable against one.", "The values with spin–orbit coupling rest on a further run, with no atom moved. All the others leave it out. In our tests on four compounds of Pb, formation energies lay 0.12 eV per atom below measured enthalpies on average without the coupling, and 0.03 below with it.", "The hull is built from a list of measured and predicted phases of these elements, in the same method. Most of those were relaxed by a learned potential and then loosely by DFT, which in a few left the potential's cell as it was.", "In our tests the cohesive energies of 22 transition metals missed by 0.4 eV per atom on average, and a compound carries its elements' errors in proportion.", "Without spin–orbit coupling, which lowers free atoms of Tl, Pb, Bi and Po, the cohesive energy is too high.", "The states at the Fermi level are averaged over about 0.1 eV.", "The formation energy is relative to rhombohedral Bi, fcc Au and trigonal Te.", "Our list of phases has no other structure of this formula, so none was compared."], "structure": {"cell": {"a": 4.213, "c": 5.228}, "sites": [["Bi", "1a", 0, 0, 0], ["Au", "1b", "1/3", "2/3", 0.2931], ["Te", "1c", "2/3", "1/3", 0.5802]], "relaxed_in": "r²SCAN+rVV10", "before_relaxation": {"source": "a calculated one from the Alexandria database", "space_group": "P3m1", "cell": {"a": 4.269, "c": 5.288}, "sites": [["Bi", "1a", 0, 0, 0], ["Au", "1b", "1/3", "2/3", 0.2976], ["Te", "1c", "2/3", "1/3", 0.5861]]}}, "values": {"formation_energy_eV_per_atom": -0.11, "energy_above_hull_meV_per_atom": 43, "cohesive_energy_eV_per_atom": 3.06, "band_gap_eV": 0.0, "states_at_fermi_level_per_eV_per_atom": 0.35, "unenhanced_sommerfeld_coefficient_mJ_per_K2_per_mol_of_atoms": 0.82, "density_g_per_cm3": 11.03, "volume_Å3_per_atom": 26.78, "magnetic_order": "none", "formation_energy_with_spin_orbit_eV_per_atom": -0.082, "band_gap_with_spin_orbit_eV": 0.0, "states_at_fermi_level_with_spin_orbit_per_eV_per_atom": 0.38, "dimensions_of_bonding": 3, "is_polar": true, "nearest_neighbours_Å": {"Au–Te": 2.86, "Bi–Au": 2.87}, "neighbours": {"Bi": "3 Au at 2.87 Å and 3 Te at 3.28 Å [3 more Te at 3.89 Å]", "Au": "3 Te at 2.86 Å and 3 Bi at 2.87 Å", "Te": "3 Au at 2.86 Å and 3 Bi at 3.28 Å [TeAu₃Bi₃ octahedron, angles 80 to 95°]"}, "lowest_mixture_of_other_formulas": [{"formula": "Bi4Te3", "space_group": "R-3m", "share_of_atoms": 0.389, "formation_energy_eV_per_atom": -0.202, "structure_is_from": "the Materials Project"}, {"formula": "Au", "share_of_atoms": 0.333}, {"formula": "Bi2Te3", "space_group": "R-3m", "share_of_atoms": 0.278, "formation_energy_eV_per_atom": -0.268, "structure_is_from": "the Materials Project"}], "energy_above_that_mixture_meV_per_atom": 43}, "notes_on_the_results": {"notes": ["Through its 3 Te, Bi shares edges with 3 Au, and corners with 6 Bi (Bi–Te–Bi 80°) and 3 Au. Through its 3 Te, Au shares edges with 3 Bi, and corners with 3 Bi and 6 Au (Au–Te–Au 95°).", "The relaxed crystal is itself among the listed phases, one from Alexandria.", "No lower state came from starting with parallel spins."], "on_the_method": {"known_error": "On compounds with a large volume per atom in our tests, it missed measured formation enthalpies by 0.06 eV per atom and volumes by 1.7% on average. Its competing phases and elements may have used any of our builds. Put on one zero, their energies agreed within 0.13 meV per atom in nine of ten, but about one magnetic run in fifty ended in another state."}}, "run_times": {"relaxation_and_ground_state": ["The learned potential PET-MAD, first guess at the structure, which DFT may not use (3 atoms): 10 s on 4 vCPUs (AMD EPYC).", "r²SCAN+rVV10 single point, 4 runs (3 atoms): from 6 s (525 k-points, light settings) to 10 s (525 k-points, spin-polarised, light settings) on 4 vCPUs (AMD EPYC), summing to 33 s.", "r²SCAN+rVV10 relaxation (3 atoms, 525 k-points, 5 steps): 13 s on 4 vCPUs (AMD EPYC).", "r²SCAN+rVV10 relaxation (3 atoms, 3,159 k-points, 5 steps): 18 s on 16 vCPUs (AMD EPYC).", "r²SCAN+rVV10 single point with band energies (3 atoms, 800 k-points, bands at 330 k-points): 19 s on 4 vCPUs (AMD EPYC).", "r²SCAN+rVV10 single point with density of states (3 atoms, 2,112 k-points): 29 s on 4 vCPUs (AMD EPYC).", "r²SCAN+rVV10+SOC single point with density of states (3 atoms, 2,112 k-points): 31 s on 16 vCPUs (AMD EPYC).", "Together these used 20 vCPU-minutes."]}}